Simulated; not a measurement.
{"formula": "Fe2IrGe", "space_group": "F-43m", "property": "Mössbauer parameters", "of": {"nucleus": "193Ir"}, "method": {"name": "r²SCAN", "program": "dft", "known_error": "In our tests its isomer shifts missed 7 measured ones by 0.12 mm/s on average, of a range of 2.5, but none was in an alloy."}, "notes": ["The parameters are for atoms at rest. They are calculated with harder PAW data than usual. Velocities are for the γ ray of 73 keV.", "The hyperfine field rests on the calculated magnetic order, leaves out its orbital and dipolar parts, which can be as large, and isn't given as a value. It has hardly been tested at this nucleus, and may be several times off.", "The isomer shift is against Ir metal, from the density at the nucleus by a straight line that is fitted to the measured shifts of 7 sites. So few sites make the known error itself unsure, and five of them are complex ions, which we calculated in salts of our own choice.", "The values leave out spin–orbit coupling.", "The remaining notes are on the crystal's structure and ground state.", "r²SCAN puts the magnetic metals Cr, Fe and Co too low in energy beside many of their compounds, so one that has been made can seem unstable, most of all where that element is among its competing phases.", "r²SCAN can give a metal moments that are too large, or that the real one lacks, and can choose the wrong order."], "values": {"sites": {"Ir": {"isomer_shift_mm_per_s": -0.05, "quadrupole_splitting_mm_per_s": 0, "contact_hyperfine_field_T": null}}}, "structure": {"cell": {"a": 5.914}, "sites": [["Fe", "4a", 0, 0, 0], ["Fe", "4c", 0.25, 0.25, 0.25], ["Ir", "4b", 0.5, 0.5, 0.5], ["Ge", "4d", 0.75, 0.75, 0.75]], "relaxed_in": "r²SCAN", "starting_structure": "a calculated one from the Open Quantum Materials Database"}, "ground_state": {"method": "r²SCAN", "program": "dft", "energy_above_hull_meV_per_atom": 63, "magnetic_order": "ferromagnetic"}, "notes_on_the_results": {"notes": ["At Ir the calculation gives a contact hyperfine field of −51.9 T, counted as positive along the crystal's net spin moment.", "By Löwdin's projections, Ir's d orbitals hold 8.19 electrons. These counts move charge from anions to cations, so they compare only between sites with like neighbours, and to about 0.03 electron."]}, "run_times": {"this_property": ["r²SCAN single point with electric field gradients (4 atoms, 27×27×27 k-mesh, spin-polarised, 800 eV cutoff): 1.8 min on 16 vCPUs (AMD EPYC).", "r²SCAN single point with electric field gradients (4 atoms, 20×20×20 k-mesh, spin-polarised, 800 eV cutoff): 3.0 min on 4 vCPUs (AMD EPYC).", "r²SCAN single point (4 atoms, 16×16×16 k-mesh, spin-polarised): 77 s on 4 vCPUs (AMD EPYC).", "Together these used 46 vCPU-minutes."]}}